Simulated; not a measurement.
{"formula": "CeBrCl3", "space_group": "C2/m", "property": "electric field gradients and quadrupole couplings", "method": {"name": "r²SCAN+rVV10", "program": "dft", "known_error": "In our tests on 74 crystals, 83 quadrupole couplings of various elements lay typically 10% from the measured ones, and within 25% four times in five, though small ones can be far off."}, "notes": ["The gradients are for atoms at rest. Vzz is the tensor's principal value of largest size. A coupling is the size of eQVzz/h, for the isotope's tabulated quadrupole moment Q (Stone, IAEA, INDC(NDS)-0833, 2021). A site's number counts its element's sites in the structure's order.", "Spin–orbit coupling is left out, which can move the gradients at and beside Ce. In our tests it moved some heavy elements' by next to nothing, and Bi's in Bi₂Se₃ by over half."], "caution": "The crystal's structure or ground state is in some doubt; see the notes after the results.", "structure": {"cell": {"a": 11.384, "b": 8.323, "c": 7.538, "beta": 131.14}, "sites": [["Ce", "4i", 0.2417, 0, 0.1123], ["Br", "4i", 0.4415, 0, 0.6565], ["Cl", "4i", 0.0634, 0, 0.259], ["Cl", "8j", 0.2342, 0.19, 0.7853]], "relaxed_in": "r²SCAN+rVV10", "starting_structure": "a calculated one from the Alexandria database"}, "values": {"sites": {"Ce": {"Vzz_1e21_V_per_m2": 10.3, "asymmetry": 0.22}, "Br": {"Vzz_1e21_V_per_m2": -11.5, "asymmetry": 0.62, "isotope": "79Br", "quadrupole_coupling_size_MHz": 85.6, "highest_NQR_line_MHz": 45.5}, "Cl1": {"Vzz_1e21_V_per_m2": 5.02, "asymmetry": 0.55, "Vzz_axis": "at 33° to its shortest bond (to Ce)", "isotope": "35Cl", "quadrupole_coupling_size_MHz": 9.92, "highest_NQR_line_MHz": 5.21}, "Cl2": {"Vzz_1e21_V_per_m2": 4.71, "asymmetry": 0.72, "Vzz_axis": "at 38° to its shortest bond (to Ce)", "isotope": "35Cl", "quadrupole_coupling_size_MHz": 9.31, "highest_NQR_line_MHz": 5.04}}}, "ground_state": {"method": "r²SCAN+rVV10", "program": "dft", "energy_above_hull_meV_per_atom": 49, "magnetic_order": "none"}, "notes_on_the_results": {"notes": ["By Löwdin's projections, Cl1's p orbital along the axis of Vzz holds 1.70 electrons, and the two across it 1.81 each on average; Cl2's p orbital along the axis of Vzz holds 1.70 electrons, and the two across it 1.80 each on average. These counts move charge from anions to cations, so they compare only between sites with like neighbours, and to about 0.03 electron. In our tests an imbalance of under 0.2 electron followed the gradient poorly.", "The remaining notes are on the crystal's structure and ground state.", "At its size, the gap in r²SCAN+rVV10 is typically 20 to 40% too narrow, by our tests, and can be under half the real one."]}, "run_times": {"this_property": ["r²SCAN+rVV10 single point with electric field gradients (10 atoms, 180 k-points): 17 s on 16 vCPUs (AMD EPYC).", "r²SCAN+rVV10 single point (10 atoms, 180 k-points): 16 s on 16 vCPUs (AMD EPYC).", "Together these used 8.8 vCPU-minutes."]}}